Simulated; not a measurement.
{"formula": "Sr5OSe4", "space_group": "I4", "property": "band gap", "method": {"name": "HSE06, without phonons or spin–orbit coupling, but for the values that name the coupling", "program": "dft", "known_error": "In our tests on 150 semiconductors to which it gave 1 to 4 eV, HSE06 missed the measured gap by 0.3 eV on average, and was up to about 1 eV too narrow in ionic ones."}, "notes": ["HSE06's band edges were sought on its k-mesh, at points where the ground state's bands lie at or near their edges, and where its own levels pointed to a narrower gap. So a place that symmetry doesn't fix is usually taken from those bands, and is only rough.", "The change that spin–orbit coupling makes to the gap is from HSE06 made self-consistent with it.", "In our tests on 16 gaps under 4 eV, HSE06 with the coupling was 0.2 eV narrower than measured on average, and it can be 1 eV narrower in an ionic crystal.", "Coordinates of k are in the reciprocal axes of the conventional cell."], "structure": {"cell": {"a": 9.5, "c": 6.189}, "sites": [["Sr", "2a", 0, 0, 0], ["Sr", "8c", 0.0897, 0.2728, 0.441], ["O", "2a", 0, 0, 0.3921], ["Se", "8c", 0.0937, 0.2998, 0.9382]], "relaxed_in": "r²SCAN+rVV10", "starting_structure": "a calculated one from the Alexandria database"}, "values": {"band_gap_eV": 3.3, "gap_type": "indirect", "valence_top_at": "Γ", "conduction_bottom_at": "zone-boundary point k = (1, 0, 0)", "least_direct_gap_eV": 3.62, "least_direct_gap_at": "near k = (0.39, 0.5, 0)", "band_gap_with_spin_orbit_eV": 3.17, "least_direct_gap_with_spin_orbit_eV": 3.49}, "ground_state": {"method": "r²SCAN+rVV10", "program": "dft", "energy_above_hull_meV_per_atom": 109, "band_gap_eV": 2.78, "magnetic_order": "none"}, "run_times": {"this_property": ["HSE06 single point with band energies (10 atoms, 45 k-points, bands at 5 k-points): 34 s on 16 vCPUs (AMD EPYC).", "r²SCAN+SOC single point with band energies (10 atoms, 24 k-points, with a search for the band edges over many further k-points): 11 s on 16 vCPUs (AMD EPYC).", "HSE06+SOC single point with band energies (10 atoms, 45 k-points, bands at 2 k-points): 87 s on 32 vCPUs (AMD EPYC).", "r²SCAN single point, 2 runs (10 atoms): 10 s (32 k-points) and 17 s (160 k-points) on 4 vCPUs (AMD EPYC).", "r²SCAN single point with band energies, 3 runs (10 atoms, 32 k-points): from 16 s (bands at 22 k-points) to 23 s (bands at 45 k-points) on 4 vCPUs (AMD EPYC), summing to 55 s.", "Together these used 64 vCPU-minutes."]}}